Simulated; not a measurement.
{"formula": "La3RhGa3Ge2", "space_group": "P-62m", "property": "plasma frequency and Fermi velocity", "method": {"name": "r²SCAN", "program": "The DFT code and BoltzTraP2 26.3.1", "known_error": "In our tests on 28 metals, its plasma frequencies missed the measured ones by 13% in the median and were mostly too high, most of all in the magnets Fe and FeSn, at 1.7 and 2.6 times the measured."}, "notes": ["BoltzTraP2 interpolated the bands from 231 irreducible k-points. The sums over the Fermi surface are at 300 K, without spin–orbit coupling. The plasma frequency is Drude's, unscreened. All electrons are taken to have one mean free path λ, which isn't calculated. Correlations that make electrons heavier are left out."], "structure": {"cell": {"a": 7.305, "c": 4.381}, "sites": [["La", "3f", 0.4046, 0, 0], ["Rh", "1a", 0, 0, 0], ["Ga", "3g", 0.7801, 0, 0.5], ["Ge", "2d", "1/3", "2/3", 0.5]], "relaxed_in": "r²SCAN", "starting_structure": "a calculated one from the Alexandria database"}, "values": {"plasma_frequency_eV": 2.67, "rms_fermi_velocity_1e5_m_per_s": 3.78, "resistivity_times_mean_free_path_1e-16_ohm_m2": 27.8, "lowest_plasma_frequency_eV": 2.26, "highest_plasma_frequency_eV": 3.35, "resistivity_times_mean_free_path_along_best_axis_1e-16_ohm_m2": 15.9, "resistivity_times_mean_free_path_along_worst_axis_1e-16_ohm_m2": 44.2}, "ground_state": {"method": "r²SCAN", "program": "dft", "energy_above_hull_meV_per_atom": 59, "magnetic_order": "none"}, "notes_on_the_results": {"notes": ["The plasma frequency is 2.26 eV in the ab plane and 3.35 along c, with a root mean square of 2.67. On their own k-mesh, these sums have 0.43 states per eV and atom at the Fermi level.", "The resistivity times λ is 44.2 × 10⁻¹⁶ Ω m² in the ab plane and 15.9 along c, with a harmonic mean of 27.8."]}, "run_times": {"this_property": ["r²SCAN single point with band energies, 2 runs (9 atoms, 324 k-points): 28 s (bands at 48 k-points) and 38 s (bands at 96 k-points) on 4 vCPUs (AMD EPYC).", "r²SCAN single point with band energies, 3 runs (9 atoms, 324 k-points): from 19 s (bands at 231 k-points) to 29 s (bands at 320 k-points) on 16 vCPUs (AMD EPYC), summing to 71 s.", "BoltzTraP2, band interpolation and Boltzmann transport, 3 runs (9 atoms, 6 bands): from 3 s (48 irreducible k-points) to 3 s (231 irreducible k-points) on 4 vCPUs (AMD EPYC), summing to 9 s.", "Together these used 24 vCPU-minutes."]}}